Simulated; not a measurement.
{"formula": "Na2Si3O7·H2O", "space_group": "P2_1/c", "property": "band gap under pressure", "method": {"name": "r²SCAN, from cells of slightly less and more volume with the shape and atoms relaxed, at 0 K", "program": "dft", "known_error": "In our tests of r²SCAN on nine mostly stiff crystals without moments, the gap's dE/d ln V was on average 1.0 eV from the measured one and its dE/dP 7 meV per GPa, though a soft crystal's error per GPa can be many times that."}, "notes": ["The remaining notes are on the crystal's structure and ground state.", "The gap in r²SCAN is typically 20 to 30% too narrow, by our tests."], "structure": {"cell": {"a": 7.302, "b": 12.73, "c": 9.066, "beta": 119.16}, "sites": [["Na", "4e", 0.1471, 0.1684, 0.4946], ["Na", "4e", 0.2955, 0.5777, 0.9643], ["H", "4e", 0.1951, 0.0935, 0.8221], ["H", "4e", 0.1526, 0.0004, 0.6996], ["Si", "4e", 0.2211, 0.6305, 0.5635], ["Si", "4e", 0.2555, 0.1028, 0.179], ["Si", "4e", 0.3571, 0.696, 0.3103], ["O", "4e", 0.0232, 0.1565, 0.0625], ["O", "4e", 0.1138, 0.0756, 0.7044], ["O", "4e", 0.2054, 0.6172, 0.1699], ["O", "4e", 0.2599, 0.5056, 0.5814], ["O", "4e", 0.2912, 0.6805, 0.7489], ["O", "4e", 0.3217, 0.0869, 0.3701], ["O", "4e", 0.3581, 0.6878, 0.4909], ["O", "4e", 0.3959, 0.1874, 0.1392]], "relaxed_in": "r²SCAN", "starting_structure": "a measured one from the Crystallography Open Database"}, "values": {"gap_slope_with_pressure_meV_per_GPa": 74.5, "gap_slope_with_log_volume_eV": -3.09, "least_direct_gap_slope_with_log_volume_eV": -2.85, "hydrostatic_bulk_modulus_GPa": 41.4}, "ground_state": {"method": "r²SCAN", "program": "dft", "energy_above_hull_meV_per_atom": 5, "band_gap_eV": 5.28, "magnetic_order": "none"}, "notes_on_the_results": {"notes": ["With 2% less and more volume (steps of 0.02 in ln V), and the shape and atoms relaxed, the pressure changes by +0.84 and −0.82 GPa, which is a bulk modulus of 41.4 GPa. Each 1% of volume changes a by 0.22%, b by 0.31% and c by 0.36%, and the angles too.", "The r²SCAN gap changes by +62 meV when squeezed and by −62 meV when stretched, so dE/d ln V is −3.09 eV and dE/dP is 74.5 meV per GPa.", "The least direct gap changes by +56 meV when squeezed and by −58 meV when stretched, so its dE/d ln V is −2.85 eV and its dE/dP is 68.8 meV per GPa."]}, "run_times": {"this_property": ["r²SCAN relaxation in a fixed cell, 7 runs (60 atoms, 60 k-points): from 34 s (4 steps) to 68 s (8 steps) on 16 vCPUs (AMD EPYC), summing to 6.0 min.", "r²SCAN single point with band energies, 3 runs (60 atoms, 12 k-points, bands at 18 k-points): 13 to 25 s each on 16 vCPUs, summing to 51 s.", "Together these used 1.8 vCPU-hours."]}}